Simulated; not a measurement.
{"what": "the Zn 2p, In 3d and O 1s XPS lines at a defect", "defect": "a vacancy of O", "place": "5.5 Å into the amorphous InGaZn₄O₇ from interface 1, amorphous InGaZn₄O₇ under amorphous HfO₂", "stack": "amorphous HfO₂ on amorphous InGaZn₄O₇", "series": ["XPS lines: the O vacancy in a stack of amorphous HfO₂ on amorphous InGaZn₄O₇, by its depth at interface 1, amorphous InGaZn₄O₇ under amorphous HfO₂"], "model": "The clean cell has 263 atoms and is 11.0 × 11.0 Å in the plane. It repeats 14 Å of amorphous InGaZn₄O₇ and 12 Å of amorphous HfO₂, with no vacuum. The periodic stack has 14 Å of amorphous InGaZn₄O₇ and 12 Å of amorphous HfO₂, with two abrupt interfaces and no hydrogen. Both glasses were melted and quenched together, with walls to keep their cations from mixing, on the learned potential NEP89, and then annealed on the learned potential PET-MAD, while a restraint kept the layers from polarising along the normal. This one was chosen from 10 that r²SCAN relaxed, by their energies, gaps, built-in fields and odd coordinations. r²SCAN aged it by keeping whichever of 560 local disturbances lowered it, and relaxed its atoms and its period at a fixed area. It is one model of many possible local structures.", "method": "XPS binding energies by ΔSCF in VASP 6.6.1, with plane waves to 420 eV and PAW potentials, in the screened hybrid HSE06, the meta-GGA r²SCAN and the GGA PBEsol, each self-consistent. A binding energy is the total energy with one core electron taken from one atom, less the ground state's, with the atoms held. The valence electrons relax about the hole. The hole is spherical and has no spin, and the other core electrons are frozen, so there are no multiplets, spin–orbit splittings, satellites or widths. The structures were relaxed beforehand in our DFT code's HSE06. The runs have the one k-point (¼, ¼, ¼). The electron leaves the cell, and the hole's periodic images are removed by this study's own solution of Komsa and Pasquarello's model, with the layers' calculated optical permittivities. That leaves a lone hole at its nearest interface, with the thick layer on each side going on for ever, and with any layer of under 8.5 Å between them as it is. No layer has free carriers. The defect has the lowest form that a search found near its site, from starts that were built by rule or proposed by learned potentials. It's named as it was built, and its bonds show what it became. Only a few of the added and near atoms have a hole. Most near ones were picked for a bond to an added atom or for the largest change of their potential in our DFT code, so they aren't typical. Each charge has the spin that a search for lower electronic states found in our DFT code, and keeps it with the hole. Of the charges that stayed at the defect, those given are up to three that HSE06 has lowest as the Fermi level crosses the upper half of the gap of amorphous InGaZn₄O₇, with the one at its top, and the neutral one of a bare O vacancy. None under −4 was tried, and those over +4 only for some impurities and added protons. The defect's own images are removed by that model too, with static permittivities, and its cell is lined up with the clean stack at the far atoms. The PAW files are Ga_d, Hf_sv_GW, In_d, O and Zn. VASP's warning from BRMIX comes once, as a charged cell's run starts from neutral atoms' densities, and is harmless there. Where mixing didn't settle, a run went on by direct minimisation, and any error from FEXCP is that first try's.", "known_errors": "Against measurements, this study's HSE06 values (r²SCAN's at metals) were off on average by 0.32 eV (28.4%) in 55 shifts of atoms at interfaces or defects (with the right sign in 50 of the 51 of 0.3 eV or more), 0.33 eV (12.1%) in 16 shifts between layers (with the right sign in 16 of the 16 of 0.3 eV or more) and 0.42 eV (42% of a typical shift of 1 eV) in 38 lines counted from another element's or from a metal's Fermi level. Our marks are 25% with nine right signs in ten for each of the first two groups, and 0.5 eV for the third. By those, the first misses. Without GeO₂'s values, whose miss led us to change Ge's PAW file, the first group was 0.29 eV (26.6%) off, and the first misses. 49 more measured values have no calculated one. A measured peak's assignment to a bonding is itself often inferred, and some were measured on another shell, as Ga's and Ge's 3d. Of the shifts in the first two groups, In's 2 were 0.20 eV (41%) off, too small; O's 12 were 0.50 eV (32.1%) off. As a test of the frozen core, HSE06's shifts between gas molecules were set against all-electron ΔSCF in PySCF: Zn 2p was, on average over 2 shifts, 0.07 eV (5%) too small; In 3d was, in one shift, within 0.01 eV (1%); O 1s was, on average over 15 shifts, 0.02 eV (1%) off. In r²SCAN, a cell of twice the area moved six shifts in three clean stacks by up to 0.04 eV (4% of a shift of 1 eV), and a 4 × 4 mesh of k-points by up to 0.01. A shift between two layers includes this model's interface dipole. Its error can only be judged from the band offsets, which have the functional's own error too. Over this study's defects the size checks average 0.02, 0.03 and 0.07 eV at charges 0, ±1 and ±2 (about 9, 3 and 6% of the initial-state changes), though far-reaching forms have none. At ±3 and ±4, where few have one, the correction for the defect's images averages 0.4 eV (25%). No higher charge has one, so those are the least sure. ", "notes": ["With the defect in charge +2, 7 bonds beyond the defect's own atoms have formed or broken, so the changes include a rearrangement of the stack.", "No value is given where the far atoms' levels don't move as a lone hole would move them, so that its images can't be removed. That is so in PBEsol for In20 in charge +2."], "conventions": "A shift is positive where the binding energy is higher, and counts from a layer's mean line in the clean stack: Zn 2p, In 3d and O 1s from that of the amorphous InGaZn₄O₇ and O 1s from that of the amorphous HfO₂. A mean line is that of the layer's regular inner atoms, with their mean initial state and the mean screening of up to three of them. A shift's initial-state part is that of the core's Kohn–Sham level in the ground state, and its final-state part is the rest, which comes from how the hole is screened. Where both layers have an element, each atom's shift counts from the layer in which it lies. No shift between the two layers is given, since this model's interface dipole is probably far from a real stack's. Each binding energy is calculated as a difference from the same line in a gas, and put on an absolute scale by the measured Zn 2p₃/₂ at 1029.1 eV in Zn (as given in J. Chem. Phys., 68, 696, 1978) and O 1s at 539.9 eV in H₂O (as given in Huang, J. Chem. Theory Comput., 20, 7990, 2024). A shift uses no measured value. The valence edge of amorphous InGaZn₄O₇ is its bulk's, at the layer's middle in the clean stack, in each functional's own bands, and a crystal's includes spin–orbit coupling. Its distance from this cell's last filled level is our DFT code's, with r²SCAN's for PBEsol. A measurement from the Fermi level is higher by that level's height over the edge. An IAO charge is an atom's charge in our DFT code's intrinsic atomic orbitals, in HSE06, without the hole. Atoms keep their numbers in the clean stack. A depth counts from the plane that divides two layers, which an interface's own atoms can lie on either side of. Interface 1 is amorphous InGaZn₄O₇ under amorphous HfO₂. Interface 2 is amorphous InGaZn₄O₇ over amorphous HfO₂. Added atoms follow the last. A change is an atom's binding energy with the defect, less its own in the clean stack. Places in Å count from the defect's centre, with z across the layers. A size check is what a cell of twice the area, relaxed again, would add to a line's initial-state part, going by the potential at that atom in our DFT code's HSE06. The values don't include it.", "mean_lines_of_the_clean_stack": [{"line": "In 3d", "layer": "amorphous InGaZn₄O₇", "inner_atoms": 8, "of_which_a_hole_counts_in_the_mean": 3, "shift_eV": "the zero", "In 3d binding energy from the valence edge of amorphous InGaZn₄O₇, less that of gaseous InCl₃ from the vacuum, eV": {"HSE06": -11.06, "r²SCAN": -10.29, "PBEsol": -10.1}, "standard_deviation_of_their_initial_state_shifts_in_PBEsol_eV": 0.2, "slope_of_the_layer's_initial_state_shifts_along_z_in_PBEsol_eV_per_nm": -0.12, "part of the line that is screening by the other layers, in the continuum model, eV": -0.01}, {"line": "Zn 2p", "layer": "amorphous InGaZn₄O₇", "inner_atoms": 20, "of_which_a_hole_counts_in_the_mean": 3, "shift_eV": "the zero", "Zn 2p₃/₂ binding energy from the valence edge of amorphous InGaZn₄O₇, eV": {"HSE06": 1019.28, "r²SCAN": 1019.96, "PBEsol": 1020.03}, "standard_deviation_of_their_initial_state_shifts_in_PBEsol_eV": 0.21, "slope_of_the_layer's_initial_state_shifts_along_z_in_PBEsol_eV_per_nm": -0.12, "part of the line that is screening by the other layers, in the continuum model, eV": -0.01}, {"line": "O 1s", "layer": "amorphous InGaZn₄O₇", "inner_atoms": 44, "of_which_a_hole_counts_in_the_mean": 3, "shift_eV": "the zero", "O 1s binding energy from the valence edge of amorphous InGaZn₄O₇, eV": {"HSE06": 527.89, "r²SCAN": 528.72, "PBEsol": 529.04}, "standard_deviation_of_their_initial_state_shifts_in_PBEsol_eV": 0.29, "slope_of_the_layer's_initial_state_shifts_along_z_in_PBEsol_eV_per_nm": -0.12, "part of the line that is screening by the other layers, in the continuum model, eV": -0.01}, {"line": "O 1s", "layer": "amorphous HfO₂", "inner_atoms": 39, "of_which_a_hole_counts_in_the_mean": 3, "shift_eV": "the zero", "standard_deviation_of_their_initial_state_shifts_in_PBEsol_eV": 0.27, "slope_of_the_layer's_initial_state_shifts_along_z_in_PBEsol_eV_per_nm": 0.15, "part of the line that is screening by the other layers, in the continuum model, eV": 0.01}], "the_same_atoms_in_the_clean_stack": [{"atom": "Zn39", "place": "5.7 Å into the amorphous InGaZn₄O₇ from interface 1", "bonds_angstrom": {"O118": 1.943, "O76": 1.946, "O138": 1.99, "O89": 2.022}, "iao_charge": 1.5, "Zn 2p shift, eV": {"HSE06": -0.19, "r²SCAN": -0.19, "PBEsol": -0.15}, "parts_of_PBEsol's_shift_eV": {"initial_state": -0.14, "final_state": -0.01}}, {"atom": "In20", "place": "3.9 Å into the amorphous InGaZn₄O₇ from interface 1", "bonds_angstrom": {"O68": 2.111, "O124": 2.114, "O122": 2.175, "O261": 2.177, "O138": 2.177}, "iao_charge": 1.06, "In 3d shift, eV": {"HSE06": 0.09, "r²SCAN": 0.07, "PBEsol": 0.07}, "parts_of_PBEsol's_shift_eV": {"initial_state": 0.07, "final_state": 0.0}}, {"atom": "O110", "place": "5.7 Å into the amorphous InGaZn₄O₇ from interface 2", "bonds_angstrom": {"Ga3": 1.829, "Zn43": 1.942, "Zn25": 1.969}, "bond_angles_degrees": [107, 126, 127], "iao_charge": -1.14, "O 1s shift, eV": {"HSE06": -0.12, "r²SCAN": -0.1, "PBEsol": -0.1}, "parts_of_PBEsol's_shift_eV": {"initial_state": -0.31, "final_state": 0.21}}, {"atom": "O124", "place": "5.5 Å into the amorphous InGaZn₄O₇ from interface 1", "bonds_angstrom": {"Zn59": 1.947, "In20": 2.114, "Zn40": 2.118, "Zn47": 2.14}, "iao_charge": -1.19, "O 1s shift, eV": {"HSE06": -0.24, "r²SCAN": -0.22, "PBEsol": -0.22}, "parts_of_PBEsol's_shift_eV": {"initial_state": -0.11, "final_state": -0.11}}], "with_the_defect": [{"charge": "+2", "net_spin_moment_mu_B": 0, "Fermi levels at which our DFT code's HSE06 has it lowest of the charges that stayed at the defect, in eV over the valence edge of amorphous InGaZn₄O₇ where that layer comes nearest, in a gap of 2.47 eV": [0.0, 2.45], "place": "5.5 Å into the amorphous InGaZn₄O₇ from interface 1", "new_bonds_angstrom": {"Zn24–O78": 2.14, "Zn40–O110": 2.18, "Zn43–O208": 2.09, "Zn56–O79": 2.05}, "broken_bonds_angstrom": {"Ga4–O106": 3.23, "In13–O208": 3.11, "Zn24–O68": 2.69, "Zn43–O79": 3.53}, "atoms_with_a_hole": [{"atom": "Zn39", "which": "2.9 Å from the defect's centre", "place": "5.9 Å into the amorphous InGaZn₄O₇ from interface 1", "bonds_angstrom": {"O76": 1.86, "O118": 1.877, "O89": 1.909}, "bond_angles_degrees": [107, 124, 129], "iao_charge": 1.49, "Zn 2p shift, eV": {"HSE06": 1.18, "r²SCAN": 1.1, "PBEsol": 1.03}, "parts_of_PBEsol's_shift_eV": {"initial_state": 1.16, "final_state": -0.13}, "change_eV": {"HSE06": 1.37, "r²SCAN": 1.29, "PBEsol": 1.18}, "parts_of_PBEsol's_change_eV": {"initial_state": 1.3, "final_state": -0.12}}, {"atom": "In20", "which": "2.4 Å from the defect's centre", "place": "3.8 Å into the amorphous InGaZn₄O₇ from interface 1", "bonds_angstrom": {"O68": 2.023, "O124": 2.052, "O122": 2.097, "O261": 2.109}, "iao_charge": 1.06, "In 3d shift, eV": {"HSE06": 0.68, "r²SCAN": 0.59}, "change_eV": {"HSE06": 0.6, "r²SCAN": 0.52}}, {"atom": "O110", "which": "4.9 Å from the defect's centre", "place": "5.9 Å into the amorphous InGaZn₄O₇ from interface 2", "bonds_angstrom": {"Ga3": 1.846, "Zn25": 2.061, "Zn43": 2.108, "Zn40": 2.181}, "iao_charge": -1.15, "O 1s shift, eV": {"HSE06": 0.58, "r²SCAN": 0.55, "PBEsol": 0.51}, "parts_of_PBEsol's_shift_eV": {"initial_state": 0.44, "final_state": 0.07}, "change_eV": {"HSE06": 0.71, "r²SCAN": 0.65, "PBEsol": 0.6}, "parts_of_PBEsol's_change_eV": {"initial_state": 0.75, "final_state": -0.15}}, {"atom": "O124", "which": "2.8 Å from the defect's centre", "place": "5.5 Å into the amorphous InGaZn₄O₇ from interface 1", "bonds_angstrom": {"Zn59": 1.972, "Zn40": 2.041, "In20": 2.052}, "bond_angles_degrees": [104, 115, 120], "iao_charge": -1.15, "O 1s shift, eV": {"HSE06": 0.31, "r²SCAN": 0.26, "PBEsol": 0.22}, "parts_of_PBEsol's_shift_eV": {"initial_state": 0.38, "final_state": -0.16}, "change_eV": {"HSE06": 0.55, "r²SCAN": 0.49, "PBEsol": 0.44}, "parts_of_PBEsol's_change_eV": {"initial_state": 0.49, "final_state": -0.05}}], "near_atoms_angstrom": {"Zn48": [0.78, -2.0, 0.23], "In20": [0.9, 1.46, 1.67], "O106": [0.13, -1.92, -1.55], "Zn40": [1.35, 1.64, -1.75], "O67": [-0.51, 1.67, -2.2], "O124": [0.97, 2.64, -0.01], "Zn39": [-2.83, -0.36, -0.38], "O68": [-0.21, 0.36, 2.95], "O261": [2.76, 0.66, 1.07], "O97": [1.45, -2.08, 2.02], "O118": [-2.93, 1.51, -0.2], "Zn47": [-1.14, 3.02, -1.04], "Zn66": [-1.68, 0.4, -2.94], "O89": [-2.55, -1.25, -2.04], "O246": [2.8, 0.41, -2.09], "O85": [2.68, -2.27, -0.5], "O76": [-3.05, -1.67, 0.92], "O110": [2.28, 3.14, -3.03]}, "PBEsol's initial-state changes of the near atoms' lines, with no hole, eV": {"Zn48 2p": 0.92, "In20 3d": 0.56, "O106 1s": -0.43, "Zn40 2p": 0.37, "O67 1s": 0.1, "O124 1s": 0.49, "Zn39 2p": 1.3, "O68 1s": 0.17, "O261 1s": 0.41, "O97 1s": 0.43, "O118 1s": 0.97, "Zn47 2p": 0.54, "Zn66 2p": 0.16, "O89 1s": 0.39, "O246 1s": 0.38, "O85 1s": 0.13, "O76 1s": 0.75}}, {"charge": "0", "net_spin_moment_mu_B": 0, "Fermi levels at which our DFT code's HSE06 has it lowest of the charges that stayed at the defect, in eV over the valence edge of amorphous InGaZn₄O₇ where that layer comes nearest, in a gap of 2.47 eV": [2.45, 2.47], "place": "5.5 Å into the amorphous InGaZn₄O₇ from interface 1", "new_bonds_angstrom": {"Zn39–Zn48": 2.79, "Zn40–O110": 2.17, "Zn59–O122": 2.19}, "atoms_with_a_hole": [{"atom": "Zn39", "which": "1.8 Å from the defect's centre", "place": "5.6 Å into the amorphous InGaZn₄O₇ from interface 1", "bonds_angstrom": {"O76": 1.97, "O118": 1.979, "O89": 2.058, "Zn48": 2.793}, "iao_charge": 1.28, "Zn 2p shift, eV": {"HSE06": -0.15, "r²SCAN": -0.13, "PBEsol": -0.06}, "parts_of_PBEsol's_shift_eV": {"initial_state": 0.54, "final_state": -0.6}, "change_eV": {"HSE06": 0.04, "r²SCAN": 0.06, "PBEsol": 0.09}, "parts_of_PBEsol's_change_eV": {"initial_state": 0.69, "final_state": -0.6}, "size_check_eV": 0.03}, {"atom": "In20", "which": "1.9 Å from the defect's centre", "place": "4.1 Å into the amorphous InGaZn₄O₇ from interface 1", "bonds_angstrom": {"O124": 2.153, "O68": 2.169, "O261": 2.203, "O122": 2.282}, "iao_charge": 0.51, "In 3d shift, eV": {"HSE06": -0.05, "r²SCAN": -0.04, "PBEsol": -0.01}, "parts_of_PBEsol's_shift_eV": {"initial_state": 0.41, "final_state": -0.42}, "change_eV": {"HSE06": -0.13, "r²SCAN": -0.11, "PBEsol": -0.08}, "parts_of_PBEsol's_change_eV": {"initial_state": 0.34, "final_state": -0.42}, "size_check_eV": 0.02}, {"atom": "O110", "which": "5.0 Å from the defect's centre", "place": "5.8 Å into the amorphous InGaZn₄O₇ from interface 2", "bonds_angstrom": {"Ga3": 1.884, "Zn43": 2.017, "Zn25": 2.032, "Zn40": 2.17}, "iao_charge": -1.18, "O 1s shift, eV": {"HSE06": 0.14, "r²SCAN": 0.15, "PBEsol": 0.16}, "parts_of_PBEsol's_shift_eV": {"initial_state": 0.06, "final_state": 0.1}, "change_eV": {"HSE06": 0.27, "r²SCAN": 0.25, "PBEsol": 0.26}, "parts_of_PBEsol's_change_eV": {"initial_state": 0.38, "final_state": -0.12}, "size_check_eV": 0.03}, {"atom": "O124", "which": "2.9 Å from the defect's centre", "place": "5.7 Å into the amorphous InGaZn₄O₇ from interface 1", "bonds_angstrom": {"Zn40": 1.975, "Zn59": 2.031, "Zn47": 2.079, "In20": 2.153}, "iao_charge": -1.2, "O 1s shift, eV": {"HSE06": -0.31, "r²SCAN": -0.27, "PBEsol": -0.22}, "parts_of_PBEsol's_shift_eV": {"initial_state": 0.01, "final_state": -0.23}, "change_eV": {"HSE06": -0.07, "r²SCAN": -0.04, "PBEsol": 0.0}, "parts_of_PBEsol's_change_eV": {"initial_state": 0.12, "final_state": -0.12}, "size_check_eV": 0.01}], "near_atoms_angstrom": {"Zn48": [0.6, -1.65, 0.35], "Zn39": [-1.78, -0.25, -0.09], "In20": [0.6, 1.27, 1.35], "Zn40": [1.43, 1.68, -1.77], "O124": [0.83, 2.73, -0.21], "O261": [2.73, 0.8, 1.08], "O89": [-2.08, -1.1, -1.93], "O118": [-2.85, 1.42, -0.2], "O97": [1.43, -2.0, 2.14], "O85": [2.55, -2.04, -0.38], "O68": [-0.19, 0.6, 3.26], "O106": [0.24, -3.02, -1.51], "Zn66": [-1.52, 0.54, -2.99], "O76": [-2.93, -1.51, 0.89], "O67": [-0.24, 2.01, -2.76], "O143": [-0.58, -3.33, 0.91], "O246": [2.81, 0.4, -2.07], "O110": [2.35, 3.14, -3.1]}, "PBEsol's initial-state changes of the near atoms' lines, with no hole, eV": {"Zn48 2p": 0.74, "Zn39 2p": 0.69, "In20 3d": 0.34, "Zn40 2p": 0.2, "O124 1s": 0.12, "O261 1s": 0.08, "O89 1s": 0.03, "O118 1s": 0.03, "O97 1s": 0.06, "O85 1s": 0.06, "O68 1s": 0.13, "O106 1s": -0.06, "Zn66 2p": 0.03, "O76 1s": -0.08, "O67 1s": 0.09, "O143 1s": -0.02, "O246 1s": 0.0}}], "agreement_of_the_functionals_on_the_changes": {"margin": 0.1, "all methods": {"on_each_atom's_sign": {"agree": 5, "disagree": 0, "too_close_to_tell": 3}, "on_each_pair's_order": {"agree": 25, "disagree": 0, "too_close_to_tell": 3}}, "r²SCAN against HSE06": {"on_each_atom's_sign": {"agree": 6, "disagree": 0, "too_close_to_tell": 2}, "on_each_pair's_order": {"agree": 25, "disagree": 0, "too_close_to_tell": 3}, "mean_difference": -0.0288, "mean_absolute_difference_as_percent_of_the_mean_size": 9.9, "mean_absolute_difference_in_changes_between_atoms_as_percent_of_their_mean_size": 9.5}, "PBEsol against HSE06": {"on_each_atom's_sign": {"agree": 4, "disagree": 0, "too_close_to_tell": 3}, "on_each_pair's_order": {"agree": 19, "disagree": 0, "too_close_to_tell": 2}, "mean_difference": -0.0357, "mean_absolute_difference_as_percent_of_the_mean_size": 18.8, "mean_absolute_difference_in_changes_between_atoms_as_percent_of_their_mean_size": 19.2}}, "median minutes for one hole on 32 CPUs, with each functional starting from the last one's orbitals": {"PBEsol": 7.7, "r²SCAN": 7.0, "HSE06": 72.2}, "run_times": ["single points of the ground state in VASP, in PBEsol, then r²SCAN, then HSE06, 3 runs (262 to 263 atoms): 6,648 to 7,955 s each on 32 vCPUs (AMD EPYC).", "single points with a core hole in VASP, in PBEsol, then r²SCAN, then HSE06, 24 runs (262 to 263 atoms): 3,992 to 9,092 s each on 32 vCPUs (AMD EPYC, Intel Xeon)."]}